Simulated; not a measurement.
{"formula": "MgZnSe2", "space_group": "P-4m2", "property": "point defect", "of": {"defect": "interstitial H"}, "method": {"name": "HSE06 supercell at one k-point, with the atoms relaxed from where r²SCAN+rVV10 left them after a search in PBEsol, and corrected for its size, with r²SCAN+rVV10's changes of energy in a larger supercell of 96 atoms", "program": "VASP 6.6.1, with our DFT code for the band gap and the permittivities, and pydefect 0.10.1 for the correction", "known_error": "Hydrogen's levels were 0.09 eV from measured ones on average in eight semiconductors; those tests had no larger supercell and no relaxation in the hybrid."}, "notes": ["Charges from +1 to −1 were calculated, in a supercell of 48 atoms whose images lie 10.8 Å apart. There, at one mean-value k-point, away from Γ, VASP relaxed 13 defect structures with PBEsol, and then, with r²SCAN+rVV10, the best at each charge that the defect held. A relaxation stops, often at its first step in the second functional, once it is predicted to gain under 4 meV more in the first or 8 meV in the second, and that gain is counted. One that runs out of steps may have up to 50 meV left. The size correction (after Kumagai and Oba) uses a static permittivity of 7.8 to 8.1 by axis.", "Only its likeliest places were calculated, so a lower one may have been missed. Only the nearest neighbours are listed, so longer bonds may be left out.", "The remaining notes are on the crystal's structure and ground state.", "The gap in r²SCAN+rVV10 is typically 20 to 30% too narrow, by our tests."], "caution": "Some of these results are doubtful; see the notes after them.", "values": {"host_band_gap_eV": 2.94, "stable_charges": [1, -1], "transition_levels": [{"charges": "+1/-1", "above_valence_band_eV": 1.88, "below_conduction_band_eV": 1.06}]}, "structure": {"cell": {"a": 4.08, "c": 5.817}, "sites": [["Mg", "1a", 0, 0, 0], ["Zn", "1c", 0.5, 0.5, 0.5], ["Se", "2g", 0, 0.5, 0.2629]], "relaxed_in": "r²SCAN+rVV10", "starting_structure": "an ordered model of a disordered alloy, made by putting other elements into a structure from the Materials Project or the Crystallography Open Database and relaxing it with the learned potential PET-OMat"}, "ground_state": {"method": "r²SCAN+rVV10", "program": "our DFT code", "energy_above_hull_meV_per_atom": 30, "magnetic_order": "none"}, "notes_on_the_results": {"notes": ["VASP then relaxed the perfect cell and four of the defect's structures in HSE06, on the same lattice but without dispersion forces. The perfect cell's atoms moved by up to 0.01 Å, which gained 0.00 eV, and the defect's structures were given the same moves beforehand. The valence-band top is the perfect cell's highest level, moved by r²SCAN's step from its k-point to the true top, and the gap of 2.9 eV is HSE06's by our DFT code.", "With r²SCAN+rVV10, VASP also relaxed the states that are stable or nearly so in a larger supercell, of 96 atoms whose images lie 14.2 Å apart, and corrected them likewise. That changed their energies by 0.00 eV at +1, +0.06 eV at 0 and +0.03 eV at −1. HSE06 wasn't run in that cell, and its energies at those charges are given the same changes.", "As the Fermi level rises through the gap, the defect's charge goes from +1 to −1. (+1/−1) lies 1.88 eV above the valence-band top and 1.06 eV below the conduction-band bottom. It takes more than one electron at once (negative U), and there the charge 0 lies 0.75 eV higher.", "Counting from the valence-band top, the study from r²SCAN+rVV10's energies, in the same gap, has (+1/−1) at 1.75 eV.", "At a charge of +1, it has 1 Se at 1.48 Å, and one Zn atom has moved 0.8 Å away from it. At a charge of −1, it has 1 Zn at 1.76 Å and 2 Mg at 2.03 to 2.06 Å, and one Zn atom has moved 0.9 Å towards it.", "The defect's own relaxation in HSE06 gained 0.01 eV at +1, 0.03 eV at 0 and 0.01 eV at −1.", "From H₂ gas at 1000 K and 1 bar, whatever else that would form, H⁺ costs 0.38 eV with the Fermi level at the valence-band top.", "HSE06 often makes so wide a gap too narrow, by a few tenths of an eV or, in the widest, by over 2 eV, so levels may lie further from one edge or both than is given, and one just inside the true gap may be missed.", "The remaining notes are on the crystal's structure and ground state.", "Another structure of this formula, one from Alexandria in space group Pna2_1, lies 6 meV per atom below the crystal."]}, "run_times": {"this_property": ["Our DFT code, r²SCAN single point, 2 runs (4 atoms): 5 s (96 k-points) and 6 s (392 k-points) on 4 vCPUs (AMD EPYC).", "Our DFT code, r²SCAN single point with band energies, 3 runs (4 atoms): from 4 s (96 k-points, bands at 3 k-points) to 8 s (96 k-points, bands at 78 k-points) on 4 vCPUs (AMD EPYC), summing to 17 s.", "Our DFT code, HSE06 single point with band energies (4 atoms, 108 k-points, bands at 1 k-point): 15 s on 16 vCPUs (AMD EPYC).", "Our DFT code, r²SCAN DFPT Γ-point phonons, permittivity and Born charges with their ground state (4 atoms, 150 k-points, further k-points of its own for the field's response): 31 s on 4 vCPUs (AMD EPYC).", "pydefect, finite-size charge corrections, 23 runs: 2 to 4 s each on 4 vCPUs, summing to 49 s.", "Its runs, timed or not, include those on the perfect crystal, and the semilocal search for the defect's structures."]}}